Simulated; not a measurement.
{"formula": "Rb2AgAlSb2", "space_group": "Ibam", "property": "Bader charges", "method": {"name": "r²SCAN+rVV10, with Bader's analysis of the density", "program": "our DFT code", "known_error": "In our tests on over 100 crystals, our DFT code's and VASP's mean charges of an element differed by 0.01 e in the median, and by about 0.3 e at most, in perchlorates, where our DFT code's match a calculation with all the electrons."}, "notes": ["A Bader charge is not an oxidation state: in a salt it's usually smaller, and in an alloy it also counts how the atoms share the space.", "Our own script averages the atoms' charges, and gives any maximum of the density on a bond between two like atoms of a non-metal or metalloid to those atoms.", "The values leave out spin–orbit coupling."], "caution": "The crystal's structure or ground state is in some doubt; see the notes after the results.", "structure": {"cell": {"a": 6.734, "b": 16.669, "c": 6.697}, "sites": [["Rb", "8j", 0.2245, 0.172, 0], ["Ag", "4a", 0, 0, 0.25], ["Al", "4b", 0.5, 0, 0.25], ["Sb", "8j", 0.2225, 0.4061, 0]], "relaxed_in": "r²SCAN+rVV10", "starting_structure": "a calculated one from the Alexandria database"}, "values": {"mean_charges_e": {"Rb": 0.72, "Ag": -0.06, "Al": 1.65, "Sb": -1.52}, "mean_basin_volumes_Å3": {"Rb": 30.3, "Ag": 23.5, "Al": 10.6, "Sb": 46.6}}, "ground_state": {"method": "r²SCAN+rVV10", "program": "our DFT code", "energy_above_hull_meV_per_atom": 5, "magnetic_order": "none"}, "notes_on_the_results": {"notes": ["The remaining notes are on the crystal's structure and ground state.", "In r²SCAN+rVV10, a gap as narrow as this crystal's is often half the real one, or less."]}, "run_times": {"this_property": ["Our DFT code, r²SCAN+rVV10 single point with Bader charges (12 atoms, 120 k-points): 69 s on 4 vCPUs (Intel Xeon)."]}}